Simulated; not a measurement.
{"formula": "Ni15Sb4As", "space_group": "P4/mmm", "property": "orbital make-up of the electronic states", "method": {"name": "r²SCAN, with Löwdin's projections of the states", "program": "our DFT code", "known_error": "In our tests on 61 crystals, our DFT code and VASP agreed within 0.05 eV on a centre and 1 point on a share nine times in ten, but another choice of orbitals often changes a share by 10 to 60% of itself, and typically moves a centre by 0.1 eV, or by 0.3 for an early metal's d and 0.7 for a metal's p."}, "notes": ["Our DFT code projects the states on free atoms' orbitals, made orthogonal by Löwdin's method, and our own script averages over energy, so counts and shares are approximate.", "A shell's centre is the mean energy of the middle 80% of its filled states, over all its element's atoms, and its marks are the means around their 10% and 90% points. Its count includes its share of the bonds, so a formally empty shell has one too.", "Energies are from the Fermi level, and states are counted down to −12 eV, or −17 for Sb 5s, Sb 5p, As 4s and As 4p. A shell may have gaps between its marks, so its centre is a mean and needn't be a level. Weight in a distant band can pull a mark far out, and the centre too.", "Densities of states are of both spins, and are converged to about 5%, except beside narrow peaks and in dips. Those at the Fermi level are averaged over about 0.1 eV, so beside a steep edge they take in its tail.", "The rest of the states lies in shells that aren't named, such as most elements' outer s, or in no orbital, as between the atoms. Most metals' empty p shells aren't projected on, so their neighbours' counts and shares take in part of that weight.", "These states are calculated without spin–orbit coupling, which would split Sb 5p."], "caution": "The crystal's structure or ground state is in some doubt; see the notes after the results.", "values": {"filled_shells": {"Ni 3d": {"electrons_per_atom": 8.9, "centre_eV": -2.06, "lower_mark_eV": -3.9, "upper_mark_eV": -0.8}, "Sb 5s": {"electrons_per_atom": 1.6, "centre_eV": -11.12, "lower_mark_eV": -12.8, "upper_mark_eV": -4.8}, "Sb 5p": {"electrons_per_atom": 3.5, "centre_eV": -5.5, "lower_mark_eV": -7.7, "upper_mark_eV": -2.6}, "As 4s": {"electrons_per_atom": 1.7, "centre_eV": -12.74, "lower_mark_eV": -14.0, "upper_mark_eV": -5.9}, "As 4p": {"electrons_per_atom": 3.7, "centre_eV": -5.76, "lower_mark_eV": -7.7, "upper_mark_eV": -2.7}}, "states_at_the_fermi_level_per_eV_per_atom": 0.88, "mean_states_per_eV_per_atom_in_ranges_from_the_fermi_level": {"−1.5 to 0 eV": 1.7, "−0.3 to 0 eV": 0.76, "0 to 0.3 eV": 0.87, "0 to 1.5 eV": 0.49}, "shares_at_the_fermi_level_percent": {"Ni 3d": 80, "Sb 5p": 12, "As 4p": 3, "Sb 5s": 1, "the rest": 4}, "states_at_the_fermi_level_per_eV_per_atom_of_its_element": {"Ni 3d": 0.94, "Sb 5s": 0.03, "Sb 5p": 0.52, "As 4s": 0.049, "As 4p": 0.53}}, "structure": {"cell": {"a": 3.672, "c": 18.274}, "sites": [["Ni", "1a", 0, 0, 0], ["Ni", "2e", 0, 0.5, 0.5], ["Ni", "2g", 0, 0, 0.194], ["Ni", "2g", 0, 0, 0.3982], ["Ni", "4i", 0, 0.5, 0.0927], ["Ni", "4i", 0, 0.5, 0.2967], ["Sb", "2h", 0.5, 0.5, 0.1953], ["Sb", "2h", 0.5, 0.5, 0.3984], ["As", "1c", 0.5, 0.5, 0]], "relaxed_in": "r²SCAN", "starting_structure": "a calculated one from the Alexandria database"}, "ground_state": {"method": "r²SCAN", "program": "our DFT code", "energy_above_hull_meV_per_atom": 52, "magnetic_order": "ferromagnetic", "kind_of_order_is_decided_in_this_method": false}, "notes_on_the_results": {"notes": ["Within 1.5 eV of the Fermi level the density of states, per eV and atom and averaged over about 0.1 eV, is highest (3.96) at −1.45 eV. It stays above half of that from −1.78 to −0.98 eV, which reaches beyond those 1.5 eV. Within 1.5 eV of the Fermi level it is lowest (0.29) at the upper end of that range.", "The remaining notes are on the crystal's structure and ground state.", "The magnetic order is undecided, since the lowest states are too close to rank with confidence. DFT often gives a metal weak moments that the real one lacks, so this one's may not be real."]}, "run_times": {"this_property": ["Our DFT code, r²SCAN single point with density of states (20 atoms, 300 k-points, 1,296-point k-mesh for the density of states, spin-polarised): 3.2 min on 16 vCPUs (Intel Xeon)."]}}